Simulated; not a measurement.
{"formula": "FeCo5Pt6", "space_group": "Immm", "property": "electric field gradients and quadrupole couplings", "method": {"name": "r²SCAN", "program": "dft", "known_error": "These runs use the DFT code's usual PAW data, as the ground state did."}, "notes": ["The gradients are for atoms at rest. Vzz is the tensor's principal value of largest size. A coupling is the size of eQVzz/h, for the isotope's tabulated quadrupole moment Q (Stone, IAEA, INDC(NDS)-0833, 2021). A site's number counts its element's sites in the structure's order.", "Spin–orbit coupling is left out, which can move the gradients at and beside Pt. In our tests it moved some heavy elements' by next to nothing, and Bi's in Bi₂Se₃ by over half.", "The gradients are those of the magnetic state, whose order, uneven filling of the orbitals or slight distortion can give a site a gradient or an asymmetry that the structure's symmetry forbids. Where it makes a site's atoms differ, the largest is given. An NQR line leaves out the hyperfine field of that order, which would split it.", "The remaining notes are on the crystal's structure and ground state.", "r²SCAN puts the magnetic metals Cr, Fe and Co too low in energy beside many of their compounds, so one that has been made can seem unstable, most of all where that element is among its competing phases.", "r²SCAN can give a metal moments that are too large, or that the real one lacks, and can choose the wrong order."], "caution": "Some of these results are doubtful; see the notes after them.", "structure": {"cell": {"a": 3.762, "b": 7.461, "c": 11.526}, "sites": [["Fe", "2a", 0, 0, 0], ["Co", "2d", 0.5, 0, 0.5], ["Co", "4i", 0, 0, 0.3344], ["Co", "4j", 0.5, 0, 0.1689], ["Pt", "4h", 0, 0.2497, 0.5], ["Pt", "8l", 0, 0.2497, 0.1667]], "relaxed_in": "r²SCAN", "starting_structure": "a calculated one from the Alexandria database"}, "values": {"sites": {"Fe": {"Vzz_1e21_V_per_m2": -1.22, "asymmetry": 0.46}, "Co1": {"Vzz_1e21_V_per_m2": -5.37, "asymmetry": 0.12, "isotope": "59Co", "quadrupole_coupling_size_MHz": 54.6, "highest_NQR_line_MHz": 11.7}, "Co2": {"Vzz_1e21_V_per_m2": 5.66, "asymmetry": 0.58, "isotope": "59Co", "quadrupole_coupling_size_MHz": 57.4, "highest_NQR_line_MHz": 11.9}, "Co3": {"Vzz_1e21_V_per_m2": -4.49, "asymmetry": 0.6, "isotope": "59Co", "quadrupole_coupling_size_MHz": 45.6, "highest_NQR_line_MHz": 9.39}, "Pt1": {"Vzz_1e21_V_per_m2": 8.23, "asymmetry": 0.23, "Vzz_axis": "along b"}, "Pt2": {"Vzz_1e21_V_per_m2": 8.47, "asymmetry": 0.15, "Vzz_axis": "along b"}}}, "ground_state": {"method": "r²SCAN", "program": "dft", "energy_above_hull_meV_per_atom": 11, "magnetic_order": "ferromagnetic"}, "notes_on_the_results": {"notes": ["By Löwdin's projections in the DFT code, Pt1's d orbitals hold 9.04 electrons, and dxy + dx²−y² − (dxz + dyz)/2 − dz² is −0.06, with z along the axis of Vzz; Pt2's d orbitals hold 9.03 electrons, and dxy + dx²−y² − (dxz + dyz)/2 − dz² is −0.06, with z along the axis of Vzz. These counts move charge from anions to cations, so they compare only between sites with like neighbours, and to about 0.03 electron. A positive imbalance makes Vzz more positive, but uneven p orbitals, which aren't counted, often outweigh it.", "The gradient at Pt1 and Pt2 is what is left of large parts that cancel.", "At Fe, Co1, Co2 and Co3, a coarser mesh of k-points may change the gradient by up to a quarter, or by 0.04 × 10²¹ V/m² where it is small.", "We haven't compared a gradient at Pt1 and Pt2 with measurement, so the known error doesn't cover it."]}, "run_times": {"this_property": ["r²SCAN single point with electric field gradients (12 atoms, 1,152 k-points, spin-polarised): 9.1 min on 16 vCPUs (Intel Xeon).", "r²SCAN single point with electric field gradients on a coarser k-mesh as a check (12 atoms, 540 k-points, spin-polarised): 6.3 min on 4 vCPUs (Intel Xeon).", "r²SCAN single point (12 atoms, 648 k-points, spin-polarised): 1.9 min on 16 vCPUs (AMD EPYC).", "Together these used 3.4 vCPU-hours."]}}